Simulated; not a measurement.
{"formula": "GaAsO4", "space_group": "P3_121", "property": "thermal expansion", "method": {"name": "the quasi-harmonic approximation to first order (Grüneisen's relation), by finite displacements in r²SCAN", "program": "The DFT code for the forces and stresses, with our own scripts for the phonons and their sums", "known_error": "In our test of r²SCAN on 31 insulators without moments, mostly simple and all bonded in three dimensions, the mean coefficient near 300 K was typically 9% from the measured one, and nine in ten were within 20%, while the seven whose axes were compared, all uniaxial, were typically 1 × 10⁻⁶/K off along an axis and 4 at worst, which a crystal that expands more may exceed."}, "notes": ["The phonons are frozen waves at 2 special wavevectors, in supercells of up to 72 atoms, with the crystal pulled and pushed by up to 0.8%.", "The modes and the stiffness are kept as at 0 K, so above 300 K a real crystal's coefficient usually rises further than these do.", "The full quasi-harmonic approximation, which lets the crystal soften as it swells, tends to overshoot in insulators. Here it takes each frequency as a straight line in the strain, which raised its value by 1 to 8% in our test on seven cubic crystals.", "Left out are defects, melting and other changes of phase, and any anharmonicity beyond the modes' shift with strain.", "A mean coefficient is over the directions, and at one temperature unless a range is named. The bulk moduli are Reuss's bound. Those at 0 and 300 K are the static lattice's at those temperatures' volumes, so they have only the softening that comes from swelling. The modes are grouped by frequency, and their Grüneisen parameters are weighted by heat capacity. Those, the thermal pressures and any compliances are at the volume of 0 K with zero-point motion, and the mean coefficient is the thermal pressure over three times the modulus there.", "The remaining notes are on the crystal's structure and ground state.", "The gap in r²SCAN is typically 20 to 30% too narrow, by our tests."], "caution": "Some of these results are doubtful; see the notes after them.", "values": {"mean_linear_expansion_at_300_K_1e-6_per_K": 9.0, "expansion_by_axis_at_300_K_1e-6_per_K": {"a": 13.2, "b": 13.2, "c": 0.7}, "thermal_pressure_by_axis_at_300_K_MPa_per_K": {"a": 1.0, "b": 1.0, "c": 0.69}, "compliances_at_0_K_per_TPa": {"S11 + S12": 15.4, "S13": -3.75, "S33": 12.2}, "mean_linear_expansion_by_temperature_1e-6_per_K": {"100 K": 4.2, "200 K": 7.3, "300 K": 9.0, "400 K": 9.9, "500 K": 10.4, "700 K": 10.9, "1000 K": 11.1, "1300 K": null}, "mean_linear_expansion_from_300_to_1000_K_1e-6_per_K": 10.6, "fully_quasi_harmonic_expansion_at_300_K_1e-6_per_K": 9.3, "mean_gruneisen_parameter_at_300_K": 0.46, "mean_frequency_by_third_of_the_modes_cm-1": {"lowest": 127, "middle": 350, "highest": 781}, "gruneisen_parameter_by_third_of_the_modes": {"lowest": 0.5, "middle": 0.4, "highest": 0.4}, "part_of_mean_expansion_by_third_of_the_modes_1e-6_per_K": {"lowest": 4.5, "middle": 3.2, "highest": 1.4}, "thermal_pressure_at_300_K_MPa_per_K": 0.97, "zero_point_swelling_percent_of_volume": 0.8, "volume_at_300_K_Å3_per_atom": 13.93, "density_at_300_K_g_per_cm3": 4.14, "static_bulk_modulus_GPa": 36, "bulk_modulus_at_0_K_GPa": 36, "bulk_modulus_at_300_K_GPa": 35, "heat_capacity_at_constant_pressure_at_300_K_J_per_K_mol_atoms": 17.7, "specific_heat_at_300_K_J_per_g_K": 0.509}, "measured": ["Measured: density 4.2 g/cm³ (hexagonal).", "Measured: density 4.2 g/cm³ (hexagonal, calculated from X-ray cell).", "Measured: heat capacity 118.26 J/(mol K) (298 K).", "Measured: volume 13.61 Å³/atom (173 K, diffraction).", "Measured: volume 13.63 Å³/atom (293 K, diffraction)."], "structure": {"cell": {"a": 4.999, "c": 11.441}, "sites": [["Ga", "3a", 0.4511, 0, "1/3"], ["As", "3b", 0.4492, 0, "5/6"], ["O", "6c", 0.0801, 0.6826, 0.2835], ["O", "6c", 0.1015, 0.7044, 0.7949]], "relaxed_in": "r²SCAN", "starting_structure": "a measured one from the Crystallography Open Database"}, "ground_state": {"method": "r²SCAN", "program": "dft", "energy_above_hull_meV_per_atom": 0, "magnetic_order": "none"}, "notes_on_the_results": {"notes": ["As a check, a set that samples the zone more coarsely (2 special wavevectors, in supercells of up to 36 atoms) gives a mean coefficient of 9.2 × 10⁻⁶/K and a mean Grüneisen parameter of 0.47. Along an axis the two sets' coefficients differ by up to 2.1 × 10⁻⁶/K. Both sets were chosen from the lattice alone, since none of the learned potentials could guide the choice.", "By 1300 K its length along an axis has changed by over 1.7%, beyond which this first-order theory isn't trusted. At face value, and if the crystal stays solid, its mean coefficient is 11.2 × 10⁻⁶/K at 1300 K, which isn't counted as a result.", "In the coarser set of wavevectors, the Grüneisen parameters of the groups of modes differ by up to 0.01, and their mean frequencies by up to 1%.", "Modes with a negative Grüneisen parameter cancel 6% of what the rest adds to the mean coefficient. In the coarser set that share is 5%.", "In DFT the crystal passes our test of stability at the wavevectors that give these numbers, at the volume that it has at rest. But in the learned potentials PET-OMAD, PET-MAD and PET-OMat, which relax the structure in place of DFT, the crystal has imaginary modes of 30i, 35i and 30i cm⁻¹ at rest or under a slight strain. None of the distortions that DFT tried, frozen in with nothing relaxed, lowers its energy noticeably. If it has a very soft mode after all, so few wavevectors miss what that adds.", "A separate calculation of its harmonic spectrum, by frozen waves, found no imaginary mode at its own wavevectors."]}, "run_times": {"this_property": ["The learned potential PET-OMAD, relaxation, and quasi-harmonic phonons in supercells (18-atom unit cell): 2.1 min on 4 vCPUs (AMD EPYC).", "The learned potential PET-MAD, relaxation, and quasi-harmonic phonons in supercells (18-atom unit cell): 3.5 min on 4 vCPUs (AMD EPYC).", "The learned potential PET-OMat, relaxation, and quasi-harmonic phonons in supercells (18-atom unit cell): 2.1 min on 4 vCPUs (AMD EPYC).", "The learned potential PET-MAD, search for soft phonons and shears in small supercells, with nothing relaxed (18-atom unit cell, 4 irreducible q-points): 41 s on 4 vCPUs (AMD EPYC).", "The learned potential PET-OMat, search for soft phonons and shears in small supercells, with nothing relaxed (18-atom unit cell, 4 irreducible q-points): 36 s on 4 vCPUs (AMD EPYC).", "r²SCAN single point, 373 runs: from 15 s (18 atoms, 243 k-points) to 2.5 min (72 atoms, 12 k-points) on 16 vCPUs, summing to 6.1 h.", "r²SCAN single point, 26 runs (18 atoms, 144 k-points): 21 to 35 s each on 4 vCPUs, summing to 11 min.", "Together these used 99 vCPU-hours."]}}